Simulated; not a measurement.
{"formula": "Cd2GeSiP4", "space_group": "I-4", "property": "point defect", "of": {"defect": "Sb on Ge's site"}, "method": {"name": "r²SCAN supercell at one k-point, searched from several starting structures in PBEsol, corrected for its size, and set against HSE06's band edges", "program": "VASP 6.6.1, with our DFT code for the band edges and the permittivity, and pydefect 0.10.1 for the correction", "known_error": "Twenty donors' levels were 0.15 eV from measured ones on average, but the seven deeper than 0.1 eV were 0.4 off and the worst 1.4; formation energies were 0.5 eV off for Schottky and Frenkel pairs, nearly all in halides, and a like calculation of neutral oxygen vacancies was 0.8 eV off."}, "notes": ["Charges from +1 to −1 were calculated, in a supercell of 48 atoms whose images lie 10.5 Å apart. There, at one mean-value k-point, away from Γ, VASP relaxed ten defect structures with PBEsol, and then, with r²SCAN, the best at each charge that the defect held. A relaxation stops, often at its first step in the second functional, once it is predicted to gain under 4 meV more in the first or 8 meV in the second, and that gain is counted. One that runs out of steps may have up to 50 meV left. The size correction (after Kumagai and Oba) uses a static permittivity of 12.5 to 12.8 by axis.", "The remaining notes are on the crystal's structure and ground state.", "The gap in r²SCAN is typically 20 to 30% too narrow, by our tests."], "caution": "Some of these results are doubtful; see the notes after them.", "values": {"host_band_gap_eV": 2.08, "stable_charges": [1, 0, -1], "transition_levels": [{"charges": "+1/0", "above_valence_band_eV": 1.52, "below_conduction_band_eV": 0.56}, {"charges": "0/-1", "above_valence_band_eV": 1.69, "below_conduction_band_eV": 0.39}], "formation_energy_with_fermi_level_at_valence_band_top_eV": {"+1": 0.19, "0": 1.71, "-1": 3.4}, "formation_energy_with_fermi_level_in_mid_gap_eV": 1.23, "growth_for_these_energies": {"favours_the_defect": "most", "chemical_potentials_from_elements_at_0_K_eV": {"Sb": 0.0, "Ge": -0.07}, "in_equilibrium_with": ["elemental Sb", "solid CdSiP₂ from the Materials Project", "solid CdP₂ from the Materials Project"]}, "unpaired_electrons": {"+1": 0, "0": 1, "-1": 0}, "capture_of_a_carrier": {"charge_before": 0, "captures": "hole", "zero_phonon_line_eV": 1.52, "relaxation_energy_eV": 0.26, "mean_phonon_energy_meV": 34, "huang_rhys_factor": 7.6, "classical_barrier_to_nonradiative_capture_eV": 1.54, "emission_peak_if_radiative_eV": 1.26, "emission_width_at_300_K_eV": 0.29}}, "structure": {"cell": {"a": 5.728, "c": 10.65}, "sites": [["Cd", "2a", 0, 0, 0], ["Cd", "2c", 0, 0.5, 0.25], ["Ge", "2b", 0, 0, 0.5], ["Si", "2d", 0, 0.5, 0.75], ["P", "8g", 0.2101, 0.2561, 0.628]], "relaxed_in": "r²SCAN", "starting_structure": "a calculated one from the Open Quantum Materials Database"}, "ground_state": {"method": "r²SCAN", "program": "our DFT code", "energy_above_hull_meV_per_atom": 0, "magnetic_order": "none"}, "notes_on_the_results": {"notes": ["Aligned by the mean electrostatic potential, HSE06's valence-band top lies 0.28 eV below r²SCAN's, and its conduction-band bottom 0.18 eV above r²SCAN's, whose gap is 1.63 eV with the supercell's settings. Unless it is said below, a deep level stays put while those edges move, so its depth changes by that edge's shift.", "At a charge of +1, it has 4 P at 2.49 Å, where Ge had 4 P at 2.34 Å. At a charge of 0, with one unpaired electron and 73% of the atoms' spin on three P and one Sb, it has 4 P at 2.54 to 2.59 Å, where Ge had 4 P at 2.34 Å. At a charge of −1, it has 4 P at 2.56 to 2.65 Å, where Ge had 4 P at 2.34 Å, and lies 0.5 Å off the site, and one P atom has moved 0.7 Å away from the defect's site.", "At a charge of 0 the defect can capture a hole from the valence-band top, which frees 1.52 eV. The atoms then move, by 2.9 amu^½ Å in mass-weighted distance, and give 0.26 eV to phonons, so the emission peaks at 1.26 eV. Of that relaxation, 0.03 eV is the correction for the cell's size, mostly for the ions' polarisation beyond it. The motion and its forces are only those within the cell. By the forces that set off that motion, the phonons' mean energy is 34 meV, and so the Huang–Rhys factor is 7.6. That makes the band 0.22 eV wide at half its height in the cold, and 0.29 eV at 300 K. The two states' parabolas cross 1.5 eV up, which is the classical barrier to capture without light. Any error in HSE06's gap passes into these energies. Stiff modes rule the phonons' mean energy, so the Huang–Rhys factor is a lower bound. In our tests in GaN, this method's emission peaks were 0.15 to 0.9 eV too low.", "These further numbers aren't settled. At a charge of 0 the search for a trapped electron found one that is bound by 0.57 eV, but only 22% of it lies on its leading atom. The distortion that traps the electron costs 0.29 eV, so that its light would peak at 1.23 eV.", "The charge 0 is stable by only 0.08 eV, which is within this method's error, so it may not be stable at all. Only the nearest neighbours are listed, so longer bonds may be left out."]}, "run_times": {"this_property": ["Our DFT code, r²SCAN single point (8 atoms, 4×4×4 k-mesh): 10 s on 4 vCPUs (AMD EPYC).", "Our DFT code, HSE06 single point with band energies (8 atoms, 4×4×4 k-mesh, bands at 1 k-point): 28 s on 16 vCPUs (AMD EPYC).", "Our DFT code, r²SCAN single point with band energies (8 atoms, 5×5×5 k-mesh, bands at 4 k-points): 7 s on 4 vCPUs (AMD EPYC).", "Our DFT code, r²SCAN DFPT Γ-point phonons, permittivity and Born charges with their ground state (8 atoms, 5×5×5 k-mesh, further k-points of its own for the field's response): 30 s on 16 vCPUs (AMD EPYC).", "pydefect, finite-size charge corrections, 14 runs: 2 to 3 s each on 4 vCPUs, summing to 30 s.", "Its runs, timed or not, include those on the perfect crystal, and any on an element, but not those behind its hull of competing phases."]}}